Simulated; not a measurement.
{"formula": "SrAg8In4", "space_group": "I4/mmm", "property": "relaxed structure and formation energy", "method": {"name": "r²SCAN", "program": "dft", "known_error": "On alloys and other crystals with few anions or none in our tests, it missed measured formation enthalpies by 0.05 eV per atom and volumes by 1.5% on average. Its competing phases and elements may have used any of our builds. Put on one zero, their energies agreed within 0.13 meV per atom in nine of ten, but about one magnetic run in fifty ended in another state."}, "notes": ["A learned potential took the relaxation's first steps, and DFT finished it. No distortion of lower symmetry was looked for, except any that an order of spins or orbitals brings, so the crystal may be unstable against one.", "The hull is built from a list of measured and predicted phases of these elements, in the same method. Most of those were relaxed by a learned potential and then loosely by DFT, which in a few left the potential's cell as it was.", "In our tests the cohesive energies of 22 transition metals missed by 0.4 eV per atom on average, and a compound carries its elements' errors in proportion.", "The states at the Fermi level are averaged over about 0.1 eV.", "A label such as Ag1 counts that element's sites, in the structure's order.", "The formation energy is relative to fcc Sr (ferromagnetic in r²SCAN, unlike the real metal; the moments lower that metal by about 8 meV per Sr atom), fcc Ag and tetragonal In.", "Our list of phases has no other structure of this formula, so none was compared."], "values": {"formation_energy_eV_per_atom": -0.109, "energy_above_hull_meV_per_atom": 70, "cohesive_energy_eV_per_atom": 2.75, "band_gap_eV": 0.0, "states_at_fermi_level_per_eV_per_atom": 0.32, "unenhanced_sommerfeld_coefficient_mJ_per_K2_per_mol_of_atoms": 0.75, "density_g_per_cm3": 8.63, "volume_Å3_per_atom": 20.88, "magnetic_order": "none", "dimensions_of_bonding": 3, "is_polar": false, "nearest_neighbours_Å": {"Ag–In": 2.84, "Ag–Ag": 2.85, "Sr–Ag": 3.43}, "neighbours": {"Sr": "12 Ag (4 at 3.43 and 8 at 3.57 Å) and 8 In at 3.72 Å", "Ag1": "9 Ag at 2.85 to 3.52 Å, 4 In at 2.99 Å and 1 Sr at 3.43 Å", "Ag2": "4 In at 2.84 Å, 6 Ag (2 at 2.97, 2 at 3.10 and 2 at 3.17 Å) and 2 Sr at 3.57 Å [distorted icosahedron]", "In": "8 Ag (4 at 2.84 and 4 at 2.99 Å), 2 In at 2.88 Å and 2 Sr at 3.72 Å [icosahedron]"}, "lowest_mixture_of_other_formulas": [{"formula": "Ag7In", "space_group": "Fm-3m", "share_of_atoms": 0.615, "formation_energy_eV_per_atom": -0.032, "structure_is_from": "Alexandria"}, {"formula": "SrAgIn3", "space_group": "I4mm", "share_of_atoms": 0.385, "formation_energy_eV_per_atom": -0.415, "structure_is_by_analogy": true}], "energy_above_that_mixture_meV_per_atom": 70}, "structure": {"cell": {"a": 9.707, "c": 5.76}, "sites": [["Sr", "2a", 0, 0, 0], ["Ag", "8i", 0.3532, 0, 0], ["Ag", "8j", 0.2833, 0.5, 0], ["In", "8f", 0.25, 0.25, 0.25]], "relaxed_in": "r²SCAN", "before_relaxation": {"source": "a calculated one from the Alexandria database", "space_group": "I4/mmm", "cell": {"a": 9.794, "c": 5.852}, "sites": [["Sr", "2a", 0, 0, 0], ["Ag", "8i", 0.3518, 0, 0], ["Ag", "8j", 0.284, 0.5, 0], ["In", "8f", 0.25, 0.25, 0.25]]}}, "notes_on_the_results": {"notes": ["No lower state came from starting with parallel spins."]}, "run_times": {"relaxation_and_ground_state": ["The learned potential PET-MAD, first guess at the structure, which DFT may not use (13 atoms): 10 s on 4 vCPUs (AMD EPYC).", "r²SCAN single point, 5 runs (13 atoms): from 13 s (160 k-points, light settings) to 26 s (160 k-points, spin-polarised, light settings) on 4 vCPUs (Intel Xeon), summing to 1.7 min.", "r²SCAN relaxation (13 atoms, 160 k-points, 4 steps): 14 s on 16 vCPUs (Intel Xeon).", "r²SCAN single point with band energies (13 atoms, 160 k-points, bands at 84 k-points): 23 s on 16 vCPUs (Intel Xeon).", "Together these used 17 vCPU-minutes."]}}